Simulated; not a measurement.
{"formula": "Ag5Au2In", "space_group": "Pbam", "property": "orbital make-up of the electronic states", "method": {"name": "r²SCAN, with Löwdin's projections of the states", "program": "our DFT code", "known_error": "In our tests on 61 crystals, our DFT code and VASP agreed within 0.05 eV on a centre and 1 point on a share nine times in ten, but another choice of orbitals often changes a share by 10 to 60% of itself, and typically moves a centre by 0.1 eV, or by 0.3 for an early metal's d and 0.7 for a metal's p."}, "notes": ["Our DFT code projects the states on free atoms' orbitals, made orthogonal by Löwdin's method, and our own script averages over energy, so counts and shares are approximate.", "A shell's centre is the mean energy of the middle 80% of its filled states, over all its element's atoms, and its marks are the means around their 10% and 90% points. Its count includes its share of the bonds, so a formally empty shell has one too.", "Energies are from the Fermi level, and states are counted down to −12 eV, or −17 for In 5s and In 5p. A shell may have gaps between its marks, so its centre is a mean and needn't be a level. Weight in a distant band can pull a mark far out, and the centre too.", "Densities of states are of both spins, and are converged to about 5%, except beside narrow peaks and in dips. Those at the Fermi level are averaged over about 0.1 eV, so beside a steep edge they take in its tail.", "These states are calculated without spin–orbit coupling, which would split Au 5d and In 5p."], "caution": "Some of these results are doubtful; see the notes after them.", "values": {"filled_shells": {"Ag 4d": {"electrons_per_atom": 9.9, "centre_eV": -4.83, "lower_mark_eV": -6.2, "upper_mark_eV": -3.4}, "Au 5d": {"electrons_per_atom": 9.7, "centre_eV": -4.55, "lower_mark_eV": -6.2, "upper_mark_eV": -3.1}, "In 5s": {"electrons_per_atom": 1.4, "centre_eV": -5.99, "lower_mark_eV": -8.6, "upper_mark_eV": -1.1}, "In 5p": {"electrons_per_atom": 2.6, "centre_eV": -3.67, "lower_mark_eV": -6.8, "upper_mark_eV": -0.5}}, "states_at_the_fermi_level_per_eV_per_atom": 0.25, "mean_states_per_eV_per_atom_in_ranges_from_the_fermi_level": {"−1.5 to 0 eV": 0.27, "−0.3 to 0 eV": 0.29, "0 to 0.3 eV": 0.25, "0 to 1.5 eV": 0.26}, "shares_at_the_fermi_level_percent": {"In 5p": 24, "Ag 4d": 11, "Au 5d": 7, "In 5s": 6, "the rest": 53}, "states_at_the_fermi_level_per_eV_per_atom_of_its_element": {"Ag 4d": 0.042, "Au 5d": 0.069, "In 5s": 0.12, "In 5p": 0.47}}, "structure": {"cell": {"a": 5.866, "b": 11.736, "c": 4.145}, "sites": [["Ag", "2a", 0, 0, 0], ["Ag", "4g", 0.0159, 0.2497, 0], ["Ag", "4h", 0.234, 0.8711, 0.5], ["Au", "4h", 0.2407, 0.624, 0.5], ["In", "2c", 0, 0.5, 0]], "relaxed_in": "r²SCAN", "starting_structure": "a calculated one from the Alexandria database"}, "ground_state": {"method": "r²SCAN", "program": "our DFT code", "energy_above_hull_meV_per_atom": 12, "magnetic_order": "none"}, "notes_on_the_results": {"notes": ["Within 1.5 eV of the Fermi level the density of states, per eV and atom and averaged over about 0.1 eV, is highest (0.31) at −0.95 eV. Within 1.5 eV of the Fermi level it is lowest (0.23) at −1.35 eV.", "The rest of the states lies in shells that aren't named, such as most elements' outer s, or in no orbital, as between the atoms. At the Fermi level it is so large that the named shells are a poor description. Most metals' empty p shells aren't projected on, so their neighbours' counts and shares take in part of that weight."]}, "run_times": {"this_property": ["Our DFT code, r²SCAN single point with density of states (16 atoms, 162 k-points, 1,056-point k-mesh for the density of states): 89 s on 16 vCPUs (Intel Xeon)."]}}